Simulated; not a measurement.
{"material": "amorphous As₂₇Sb₁₂Se₅₁.₂Te₉.₈", "family": "chalcogenide glasses", "design": {"Ge": 0, "As": 27, "Sb": 12, "Si": 0, "Ga": 0, "chalcogens": {"Se": 84, "Te": 16}}, "nominal_atomic_percent": {"As": 27, "Sb": 12, "Se": 51.24, "Te": 9.76}, "method": "One small cell of this glass, which a learned potential quenched from the melt. r²SCAN-D3 in the DFT code relaxed the atoms without spin, in a cell whose volume the potential had set, and HSE06 was run on the result. A gap lies between a cell's highest filled and lowest empty levels at Γ. The gap without tail states leaves about four orbitals per hundred atoms out of each band. The formation energy is from the elements' crystals, with no correction. The quench is many orders of magnitude faster than any real melt's, and the glass has no hydrogen or pores, so a deposited film may be denser or lighter. This composition may crystallise or unmix when it is really melted. In tests r²SCAN-D3 lowered the potential's resting cells by 20 to 75 meV/atom, so the potential's structures are approximate. No glass with Sb and without Ge was compared with measurements. In such selenides this potential has given Sb four Se at 2.72 Å, where measured Ge–Ga–Sb–Se glasses have three at 2.58 Å, so this network may be its artefact.", "check_against_measurements": "None of these values has been checked against measurements.", "atoms_in_the_cell": {"As": 22, "Sb": 10, "Se": 42, "Te": 8}, "shows_crystalline_order": false, "formation_energy_ev_per_atom": -0.065, "relaxation": {"converged": true, "steps": 35, "energy_change_ev": -1.849, "largest_force_left_ev_per_angstrom": 0.032}, "structure_from_the_learned_potential": {"cubic_cell_side_angstrom": 13.657, "positions_angstrom": {"As": [[8.986, 0.637, 5.345], [7.119, 2.397, 11.274], [4.81, 5.875, 1.877], [11.444, 9.341, 10.157], [5.443, 2.719, 3.092], [10.528, 9.891, 1.826], [5.424, 9.535, 5.414], [8.356, 6.284, 2.693], [3.247, 6.391, 8.094], [4.116, 3.322, 5.124], [13.06, 10.027, 1.733], [11.571, 13.328, 2.794], [13.575, 11.938, 3.248], [11.956, 1.359, 10.465], [10.805, 13.035, 13.302], [0.045, 3.449, 12.609], [0.884, 4.951, 2.924], [1.819, 1.457, 3.048], [11.354, 4.897, 1.373], [2.374, 9.868, 7.374], [0.49, 8.658, 12.556], [1.725, 3.007, 9.531]], "Sb": [[6.951, 11.947, 7.6], [8.436, 3.583, 7.285], [7.176, 12.598, 12.885], [8.943, 8.718, 7.845], [11.125, 4.491, 4.758], [8.851, 6.024, 10.626], [6.352, 9.152, 0.499], [0.411, 12.196, 9.398], [3.943, 13.472, 5.472], [3.433, 11.904, 11.9]], "Se": [[10.666, 12.982, 10.878], [7.354, 8.435, 2.917], [9.868, 6.736, 0.83], [8.89, 0.996, 7.713], [0.302, 11.041, 7.088], [13.397, 6.148, 1.129], [3.128, 10.288, 5.072], [6.623, 11.603, 5.023], [5.718, 9.601, 7.831], [13.508, 4.269, 10.334], [12.027, 7.704, 11.826], [3.793, 9.236, 1.136], [10.928, 4.275, 7.35], [9.859, 10.784, 13.317], [3.203, 7.061, 0.516], [7.471, 6.322, 8.486], [8.997, 9.282, 10.414], [1.459, 0.772, 5.326], [9.436, 11.321, 7.421], [1.499, 7.643, 7.035], [9.672, 6.692, 4.655], [3.81, 3.703, 1.584], [6.758, 6.124, 12.208], [13.398, 5.839, 4.837], [13.466, 2.794, 2.613], [4.728, 0.435, 3.02], [1.615, 9.218, 10.493], [8.41, 2.857, 4.59], [8.885, 0.731, 0.263], [0.08, 1.052, 12.088], [9.992, 11.631, 3.387], [11.416, 7.948, 8.2], [5.464, 3.363, 9.77], [1.25, 13.168, 1.686], [13.049, 0.739, 8.398], [9.086, 3.367, 10.229], [6.51, 11.537, 1.472], [11.317, 3.704, 12.946], [2.05, 4.348, 7.563], [13.538, 10.923, 13.215], [3.843, 6.624, 3.967], [5.157, 1.82, 6.655]], "Te": [[5.665, 10.336, 11.225], [11.635, 0.714, 5.22], [7.197, 3.951, 13.43], [3.536, 3.815, 11.371], [5.521, 5.515, 5.53], [2.891, 6.845, 10.687], [4.803, 0.53, 12.844], [3.118, 13.011, 9.309]]}}, "structure_relaxed_by_dft": {"cubic_cell_side_angstrom": 13.657, "positions_angstrom": {"As": [[8.778, 0.588, 5.351], [7.419, 2.104, 11.251], [4.691, 6.024, 2.01], [11.543, 9.191, 10.204], [5.37, 3.083, 3.22], [10.716, 9.939, 1.705], [5.144, 9.797, 4.75], [8.326, 6.118, 2.563], [2.807, 6.323, 7.88], [3.794, 3.525, 5.193], [13.226, 10.142, 1.661], [11.53, 13.359, 2.858], [13.607, 12.029, 3.219], [12.105, 1.581, 10.499], [10.82, 13.261, 13.306], [0.187, 3.425, 12.942], [0.774, 4.62, 3.037], [1.952, 1.423, 2.781], [11.287, 4.867, 1.35], [2.312, 9.946, 7.16], [0.708, 8.704, 12.613], [1.92, 3.152, 9.704]], "Sb": [[6.644, 11.627, 7.507], [8.307, 3.527, 7.472], [7.183, 12.614, 12.964], [8.914, 8.432, 7.991], [10.905, 4.001, 4.678], [8.654, 6.025, 10.986], [6.577, 9.002, 0.48], [0.417, 12.268, 9.381], [4.049, 0.01, 5.52], [3.519, 12.004, 11.61]], "Se": [[10.615, 13.349, 10.909], [7.498, 8.341, 2.858], [9.872, 6.67, 0.72], [8.587, 0.91, 7.751], [0.13, 10.988, 7.134], [13.4, 5.985, 1.272], [2.816, 10.665, 4.919], [6.583, 11.737, 4.835], [5.587, 9.174, 7.052], [0.436, 4.665, 10.837], [12.292, 7.692, 11.974], [4.019, 9.286, 0.959], [10.839, 4.084, 7.262], [10.055, 10.949, 13.275], [3.056, 7.117, 0.674], [7.056, 6.571, 9.082], [9.132, 9.076, 10.579], [1.611, 0.957, 5.109], [9.111, 11.237, 7.721], [1.395, 7.716, 6.603], [9.628, 6.36, 4.539], [3.801, 3.875, 1.495], [6.599, 5.585, 12.592], [13.263, 5.256, 4.964], [13.424, 2.478, 2.399], [5.019, 0.742, 3.128], [1.755, 9.036, 10.405], [8.19, 2.799, 4.69], [8.764, 0.59, 0.613], [0.225, 1.118, 12.091], [10.23, 11.425, 3.472], [11.417, 7.636, 8.4], [5.697, 3.031, 9.854], [1.543, 12.981, 1.709], [12.976, 0.75, 8.431], [9.159, 3.41, 10.149], [6.398, 11.378, 1.445], [11.43, 3.656, 12.924], [1.562, 4.349, 7.565], [0.084, 10.971, 13.112], [3.476, 6.778, 4.014], [4.92, 2.171, 6.761]], "Te": [[5.774, 10.44, 10.852], [11.454, 0.596, 5.315], [7.568, 3.401, 13.542], [3.83, 4.342, 11.015], [4.919, 5.816, 5.894], [4.131, 8.142, 10.592], [4.831, 0.525, 12.826], [3.078, 13.113, 9.053]]}}, "run_times": ["a learned potential's quench at 0.5 K/ps in LAMMPS, 4 melts to a run, 4 runs (400 atoms): 4,190 to 6,364 s each on 4 vCPUs (AMD EPYC, Intel Xeon).", "a learned potential's quench of 6 small cells in LAMMPS (82 atoms): 231 s on 4 vCPUs (AMD EPYC).", "r²SCAN-D3 relaxation, 6 runs (78 to 82 atoms): 189 to 776 s each on 16 vCPUs (AMD EPYC, Intel Xeon).", "r²SCAN-D3 single point, 6 runs (78 to 82 atoms): 10 to 31 s each on 16 vCPUs (AMD EPYC, Intel Xeon).", "HSE06 single point, 6 runs (78 to 82 atoms): 33 to 82 s each on 16 vCPUs (AMD EPYC, Intel Xeon)."]}